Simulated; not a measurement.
{"formula": "Ba4NiTa10O30", "space_group": "C2", "property": "relaxed structure and formation energy", "method": {"name": "r²SCAN+U (U = 2.4 eV on Ni)", "program": "dft", "known_error": "On oxides and halides with a U in our tests, it missed measured formation enthalpies by 0.03 eV per atom and volumes by 1% on average. Its competing phases and elements may have used any of our builds. Put on one zero, their energies agreed within 0.13 meV per atom in nine of ten, but about one magnetic run in fifty ended in another state."}, "notes": ["A learned potential took the relaxation's first steps, and DFT finished it. No distortion of lower symmetry was looked for, except any that an order of spins or orbitals brings, so the crystal may be unstable against one.", "The values with spin–orbit coupling rest on a further run, with no atom moved and the spins started along c. All the others leave it out.", "The hull is built from a list of measured and predicted phases of these elements, in the same method. Most of those were relaxed by a learned potential and then loosely by DFT, which in a few left the potential's cell as it was.", "The energies of the metals with a U, and of O₂, F₂ and Cl₂, each have a shift that is fitted to measured formation enthalpies.", "A label such as Ba1 counts that element's sites, in the structure's order.", "The formation energy is relative to bcc Ba, Ni's fitted energy, bcc Ta and O₂'s fitted energy.", "In our tests on oxides of divalent Mn or Ni, the gap in r²SCAN with a U was mostly too narrow, by up to 1.8 eV.", "r²SCAN+U can choose the wrong magnetic order, or give one to a crystal that really has none.", "With a U, an order of the d orbitals can distort a crystal far more than it really does."], "caution": "Some of these results are doubtful; see the notes after them.", "values": {"formation_energy_eV_per_atom": -3.239, "energy_above_hull_meV_per_atom": 25, "band_gap_eV": 2.95, "density_g_per_cm3": 7.95, "volume_Å3_per_atom": 13.44, "magnetic_order": "ferromagnetic", "kind_of_order_is_decided_in_this_method": false, "net_moment_μB_per_formula_unit": 2.0, "formation_energy_with_spin_orbit_eV_per_atom": -3.236, "band_gap_with_spin_orbit_eV": 2.93, "dimensions_of_bonding": 3, "is_polar": true, "nearest_neighbours_Å": {"Ta–O": 1.89, "Ni–O": 2.08, "Ba–O": 2.67}, "neighbours": {"Ba1 and Ba4": "12 O at 2.73 to 3.21 Å [1 more O at 3.45 to 3.49 Å]", "Ba2": "11 O at 2.67 to 3.24 Å [4 more O at 3.40 to 3.41 Å]", "Ba3": "9 O at 2.68 to 3.16 Å [6 more O at 3.39 to 3.47 Å]", "Ni": "6 O (2 at 2.08, 2 at 2.15 and 2 at 2.29 Å) [distorted NiO₆ trigonal prism]", "Ta1, Ta3, Ta4 and Ta5": "6 O at 1.89 to 2.11 Å [TaO₆ octahedron, uneven bonds, angles 78 to 99°]", "Ta2": "6 O at 1.92 to 2.13 Å [TaO₆ octahedron, uneven bonds, angles 82 to 100°]", "O1, O2 and O12": "2 Ta at 1.95 to 1.98 Å (163 to 168° apart) and 1 Ba at 2.68 to 2.96 Å", "O3, O4, O5, O6, O8 and O9": "2 Ta at 1.95 to 2.02 Å (136 to 148° apart) and 2 Ba at 2.67 to 3.05 Å", "O7 and O11": "2 Ta at 1.90 to 2.11 Å and 1 Ni at 2.15 to 2.29 Å", "O10": "2 Ta at 2.01 and 2.03 Å, 1 Ni at 2.08 Å and 1 Ba at 2.85 Å", "O13 and O16": "2 Ta at 1.90 to 2.10 Å (157 to 171° apart) and 2 Ba at 3.08 to 3.19 Å", "O14": "2 Ta at 1.94 and 1.95 Å (167° apart) and 1 Ba at 3.24 Å", "O15": "2 Ta at 1.89 and 2.13 Å (170° apart) and 2 Ba at 3.15 and 3.21 Å"}, "shortest_distances_of_other_pairs_Å": {"Ni–Ta": 3.12, "Ba–Ta": 3.55, "Ta–Ta": 3.73, "Ba–Ba": 3.9, "Ba–Ni": 3.99}, "lowest_mixture_of_other_formulas": [{"formula": "BaTa2O6", "space_group": "Pbam", "share_of_atoms": 0.8, "formation_energy_eV_per_atom": -3.382, "structure_is_by_analogy": true}, {"formula": "NiTa2O6", "space_group": "P4_2/mnm", "share_of_atoms": 0.2, "formation_energy_eV_per_atom": -2.794, "structure_is_from": "the Materials Project"}], "energy_above_that_mixture_meV_per_atom": 25}, "structure": {"cell": {"a": 12.816, "b": 15.197, "c": 7.797, "beta": 127.18}, "sites": [["Ba", "2a", 0, 0, 0], ["Ba", "2a", 0, 0.4093, 0], ["Ba", "2b", 0, 0.0133, 0.5], ["Ba", "2b", 0, 0.4195, 0.5], ["Ni", "2a", 0, 0.7372, 0], ["Ta", "4c", 0.0001, 0.2085, 0.7493], ["Ta", "4c", 0.1821, 0.5868, 0.9352], ["Ta", "4c", 0.1846, 0.5848, 0.4365], ["Ta", "4c", 0.1865, 0.8383, 0.9361], ["Ta", "4c", 0.1868, 0.8367, 0.4401], ["O", "2a", 0, 0.2267, 0], ["O", "2b", 0, 0.1895, 0.5], ["O", "4c", 0.0002, 0.8742, 0.2852], ["O", "4c", 0.0006, 0.537, 0.2355], ["O", "4c", 0.1279, 0.1114, 0.3583], ["O", "4c", 0.1293, 0.3022, 0.4068], ["O", "4c", 0.1296, 0.7067, 0.9201], ["O", "4c", 0.1324, 0.1141, 0.9029], ["O", "4c", 0.1321, 0.301, 0.8519], ["O", "4c", 0.1388, 0.8377, 0.142], ["O", "4c", 0.1406, 0.7051, 0.3596], ["O", "4c", 0.1648, 0.5797, 0.666], ["O", "4c", 0.1991, 0.5616, 0.1987], ["O", "4c", 0.2053, 0.8311, 0.707], ["O", "4c", 0.2462, 0.9555, 0.0164], ["O", "4c", 0.2469, 0.9547, 0.4784]], "relaxed_in": "r²SCAN+U (U = 2.4 eV on Ni)", "before_relaxation": {"source": "a calculated one from the Materials Project", "space_group": "Imm2", "cell": {"a": 7.912, "b": 10.353, "c": 15.271}, "sites": [["Ba", "2a", 0, 0, 0], ["Ba", "2a", 0, 0, 0.4097], ["Ba", "2b", 0, 0.5, 0.4987], ["Ba", "2b", 0, 0.5, 0.8982], ["Ni", "2a", 0, 0, 0.6748], ["Ta", "4c", 0.2504, 0, 0.2036], ["Ta", "8e", 0.2474, 0.315, 0.0743], ["Ta", "8e", 0.2497, 0.1826, 0.827], ["O", "2a", 0, 0, 0.1971], ["O", "2b", 0, 0.5, 0.7101], ["O", "4c", 0.2497, 0, 0.8761], ["O", "4c", 0.2755, 0, 0.5341], ["O", "4d", 0, 0.145, 0.5746], ["O", "4d", 0, 0.184, 0.8499], ["O", "4d", 0, 0.3077, 0.0795], ["O", "4d", 0, 0.3239, 0.3305], ["O", "8e", 0.2157, 0.1344, 0.7054], ["O", "8e", 0.2341, 0.2474, 0.4561], ["O", "8e", 0.2364, 0.3685, 0.6099], ["O", "8e", 0.246, 0.1307, 0.2994]]}}, "notes_on_the_results": {"notes": ["The crystal's relaxation began in space group Imm2 with 45 atoms in the primitive cell, and didn't keep that symmetry.", "Through its 9 to 12 O, each Ba shares faces with 2 Ba and 2 to 4 Ta, edges with 0 to 2 Ba, 0 to 1 Ni and 4 to 8 Ta, and corners with 0 to 2 Ba and 0 to 4 Ta. Through its 6 O, Ni shares edges with 1 Ba and 4 Ta, and corners with 4 Ta. Through its 6 O, Ta1 shares faces with 2 Ba, edges with 2 Ba, and corners with 6 Ta (Ta–O–Ta 142 to 164°). Through their 6 O, Ta2 and Ta3 each share a face with 1 Ba, edges with 3 Ba, and corners with 1 Ni and 6 Ta (Ta–O–Ta 136 to 171°). Through their 6 O, Ta4 and Ta5 each share a face with 1 Ba, edges with 2 Ba and 1 Ni, and corners with 1 Ba and 6 Ta (Ta–O–Ta 143 to 171°).", "Without a learned potential's first steps, DFT ends in a similar structure, which isn't clearly lower.", "No other structure of this formula was found to lie lower.", "The magnetic order is undecided, since the lowest states are too close to rank with confidence. The spins lie 7.8 Å or more apart and hardly couple, so they would be paramagnetic at all but the lowest temperatures.", "The gap depends on the order: in r²SCAN+U and on the same k-points, another state, with opposed spins and no net moment, has a gap that is 0.08 eV wider.", "Occupations of the d shells' natural orbitals, out of 1 for each spin, with U = 2.4 eV on Ni: Ni, majority 1.00 × 4, 0.99 and minority 1.00, 0.99 × 2, 0.13, 0.11.", "The electrons with a U may settle in several states, and this is the lowest that a search found in this cell. The orbitals with a U have less symmetry than the starting structure, and the atoms were free to follow.", "Whether the band gap is direct is left open, since the calculated cell is nearly 2 copies of a smaller one, whose bands it folds together."]}, "run_times": {"relaxation_and_ground_state": ["The learned potential PET-OMat, first guess at the structure, which DFT may not use (45 atoms): 18 s on 4 vCPUs (AMD EPYC).", "r²SCAN+U single point, 2 runs (45 atoms, 3×3×3 k-mesh, spin-polarised): 63 to 74 s each on 16 vCPUs (AMD EPYC).", "r²SCAN+U search for the lowest filling of the orbitals, 2 runs (45 atoms, 9 k-points, spin-polarised, light settings): 4.2 to 4.8 min each on 16 vCPUs (AMD EPYC).", "r²SCAN+U search for the lowest filling of the orbitals, 4 runs (45 atoms, 6 k-points, spin-polarised, light settings): 78 s to 6.6 min each on 4 vCPUs (AMD EPYC), summing to 13 min.", "r²SCAN+U single point, 48 runs: from 15 s (45 atoms, 3×3×3 k-mesh, light settings) to 4.2 min (90 atoms, 36 k-points, spin-polarised) on 16 vCPUs (AMD EPYC), summing to 43 min.", "r²SCAN+U relaxation, 14 runs (45 atoms): from 27 s (12 k-points, spin-polarised, 2 steps) to 1.9 min (3×3×3 k-mesh, spin-polarised, 6 steps) on 16 vCPUs (AMD EPYC), summing to 16 min.", "r²SCAN+U single point with band energies, 4 runs (45 atoms, spin-polarised): from 34 s (12 k-points, bands at 15 k-points) to 2.7 min (72 k-points, bands at 61 k-points) on 16 vCPUs (AMD EPYC), summing to 7.1 min.", "r²SCAN+U+SOC single point with band energies (45 atoms, 12 k-points, bands at 15 k-points): 1.8 min on 16 vCPUs (AMD EPYC).", "Together these used 22 vCPU-hours."]}}